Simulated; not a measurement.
{"formula": "Cs2CdSiSe4", "space_group": "Fddd", "property": "electric field gradients and quadrupole couplings", "method": {"name": "r²SCAN+rVV10", "program": "dft", "known_error": "In our tests on 74 crystals, 83 quadrupole couplings of various elements lay typically 10% from the measured ones, and within 25% four times in five, though small ones can be far off."}, "notes": ["The gradients are for atoms at rest. Vzz is the tensor's principal value of largest size. A coupling is the size of eQVzz/h, for the isotope's tabulated quadrupole moment Q (Stone, IAEA, INDC(NDS)-0833, 2021).", "The remaining notes are on the crystal's structure and ground state.", "The gap in r²SCAN+rVV10 is typically 20 to 30% too narrow, by our tests."], "caution": "Some of these results are doubtful; see the notes after them.", "values": {"sites": {"Cs": {"Vzz_1e21_V_per_m2": 9.02, "asymmetry": 0.42, "Vzz_axis": "at 85° to its shortest bond (to Se)", "isotope": "133Cs", "quadrupole_coupling_size_MHz": 0.748, "highest_NQR_line_MHz": 0.157}, "Cd": {"Vzz_1e21_V_per_m2": -4.59, "asymmetry": 0.16}, "Si": {"Vzz_1e21_V_per_m2": 0.14, "asymmetry": 0.95}, "Se": {"Vzz_1e21_V_per_m2": 23.2, "asymmetry": 0.87}}}, "structure": {"origin_choice": 2, "cell": {"a": 6.383, "b": 13.709, "c": 25.235}, "sites": [["Cs", "16g", 0.125, 0.125, 0.3028], ["Cd", "8a", 0.125, 0.125, 0.125], ["Si", "8b", 0.125, 0.125, 0.625], ["Se", "32h", 0.0841, 0.2793, 0.8224]], "relaxed_in": "r²SCAN+rVV10", "starting_structure": "a calculated one from the Alexandria database"}, "ground_state": {"method": "r²SCAN+rVV10", "program": "dft", "energy_above_hull_meV_per_atom": 27, "magnetic_order": "none"}, "notes_on_the_results": {"notes": ["Where the asymmetry is near 1, Vzz's sign and axis say little."]}, "run_times": {"this_property": ["r²SCAN+rVV10 single point with electric field gradients (16 atoms, 80 k-points): 18 s on 16 vCPUs (Intel Xeon)."]}}